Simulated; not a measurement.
{"formula": "RhTe6Cl3", "space_group": "R-3c", "property": "spin–orbit splittings at the band edges", "method": {"name": "r²SCAN with spin–orbit coupling", "program": "dft", "known_error": "In our tests on 11 semiconductors with no atom heavier than tellurium, r²SCAN's split-off energies were typically 5% under the measured ones (in Carrier and Wei, arXiv:cond-mat/0403409), while its gaps are usually too narrow, and its spin splittings have had only one test against measurement (Sakano et al., arXiv:1205.3005)."}, "notes": ["The bands, and so the gap, were made self-consistent with spin–orbit coupling, with no atom moved.", "The crystal has an inversion, which with time reversal keeps every level twofold, so no band's spins are split.", "Coordinates of k are in the reciprocal axes of the conventional cell.", "The remaining notes are on the crystal's structure and ground state.", "In our tests on compounds of Rh, Ir, Pd, Pt or Au with oxygen or a halogen, the gap in r²SCAN+rVV10 was typically 30 to 50% narrower than HSE06's, which may itself be too wide.", "With spin–orbit coupling a gap in r²SCAN+rVV10 is usually too narrow, so it needn't be nearer the real one than the gap without."], "caution": "The crystal's structure or ground state is in some doubt; see the notes after the results.", "values": {"r²SCAN_gap_without_the_coupling_eV": 1.32, "r²SCAN_gap_with_the_coupling_eV": 0.98, "valence_top_at": "Γ", "conduction_bottom_at": "near k = (0, 1, 0.22)", "valence_split_off_energy_eV": 0.77, "valence_spin_splitting_meV": 0, "valence_spin_splitting_coefficient_α_eV_Å": 0, "conduction_spin_splitting_meV": 0, "conduction_spin_splitting_coefficient_α_eV_Å": 0}, "structure": {"cell": {"a": 14.403, "c": 9.692}, "sites": [["Rh", "6a", 0, 0, 0.25], ["Te", "36f", 0.0782, 0.1766, 0.0941], ["Cl", "18e", 0.7318, 0, 0.25]], "relaxed_in": "r²SCAN+rVV10", "starting_structure": "a calculated one from the Materials Project"}, "ground_state": {"method": "r²SCAN+rVV10", "program": "dft", "energy_above_hull_meV_per_atom": 0, "magnetic_order": "none"}, "notes_on_the_results": {"notes": ["Without the coupling, the valence edge at Γ has three levels within 295 meV. With it, the second pair of levels there lies 156 meV lower than the first, and the third 892 meV lower. That fits one threefold level which the crystal field has split, with a split-off energy of 772 meV, though the levels' orbitals weren't examined.", "Without the coupling, the conduction edge at the zone-boundary point k = (0.5, 0.5, 0) has three levels within 277 meV. With it, the second pair of levels there lies 96 meV higher than the first, and the third 397 meV higher. The closest fit to one threefold level has a split-off energy of 279 meV, with the reverse of the coupling's sign in p orbitals. That doesn't count as a value, since without the coupling another level lies only 129 meV beyond them, and may be among those pairs.", "The remaining notes are on the crystal's structure and ground state.", "The ground state's band edges weren't searched for again with spin–orbit coupling, so its gap with that may be too wide."]}, "run_times": {"this_property": ["r²SCAN single point, 2 runs (20 atoms): 16 s (3×3×3 k-mesh) and 25 s (80 k-points) on 4 vCPUs (AMD EPYC).", "r²SCAN single point with band energies, 2 runs (20 atoms, 3×3×3 k-mesh): 10 s (bands at 15 k-points) and 13 s (bands at 37 k-points) on 16 vCPUs (AMD EPYC).", "r²SCAN+SOC single point with band energies (20 atoms, 3×3×3 k-mesh, with a search for the band edges over many further k-points): 31 s on 16 vCPUs (AMD EPYC).", "Together these used 17 vCPU-minutes."]}}